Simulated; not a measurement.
{"reaction": "ZnBr2 + H2S → ZnBr(SH) + HBr", "what": "Exchange of Br in zinc dibromide with H2S, in the gas", "ligands": {"SH": "sulfanyl"}, "about": "Each species is calculated as one uncharged molecule in vacuum, in its lowest form found, whatever its form in a real solid, liquid or vapour. Molecules are chosen to fill series, and some have never been made.", "series": ["Exchange of X in ZnX2 with H2S, in the gas", "Exchange of Br in ZnBr2 with a co-reactant, in the gas"], "method": {"program": "The DFT code, in Gaussian basis sets, with all electrons and scalar relativity (X2C).", "structures": "Shapes, conformers and spins were searched with the learned potential OrbMol-v2. The lowest few of each spin were then relaxed in PBE0-D3(BJ), which also gave the harmonic vibrations. That used x2c-TZVPPall on C and H, and the energies' basis on other atoms.", "energies": "Single points on those structures, each with a search for lower electronic states, in x2c-TZVPPall (quadruple zeta from K on) with added diffuse functions, and with no counterpoise correction. Open shells are unrestricted, and so is a singlet where that lowers it. Each species has the spin that is lowest in ωB97M-V, which is the main method. ωB97M(2) is a double hybrid.", "CCSD(T)": "On restricted Hartree–Fock orbitals, in x2c-TZVPPall, plus MP2's change on going to x2c-QZVPPall with added diffuse functions. Hf to Hg instead have cc-pwCVTZ-PP and cc-pwCVQZ-PP, with core potentials. The valence is correlated, with any shells just under it, and the rest is frozen. It isn't extrapolated to a complete basis.", "thermal_terms": "An ideal gas at 1 bar, of rigid rotors with PBE0-D3(BJ)'s unscaled harmonic vibrations. The entropy of modes under about 100 cm⁻¹ is damped by Grimme's formula. Only one conformer counts, so entropies and free energies of floppy molecules are rough. All the methods share these terms, and the spin–orbit shift.", "charges_and_bond_orders": "Intrinsic charges and spin populations come from the DFT code's own form of intrinsic atomic orbitals, and bond orders are Wiberg–Mayer indices in similar orbitals.", "spin_orbit_coupling": "Only degenerate radicals' first-order lowering is counted, from their PBE0 orbitals, or for a free atom from the DFT code's built-in PBE atom."}, "check_against_measurements": "This reaction counts as unchecked, as the check had too few cases like it. On 30 measured exchange enthalpies (nearly all the mean, per ligand, of replacing all of a centre's halides, methyls or hydrides with HF or water), ωB97M-V is off by a mean of 5 kJ/mol (11%), and passes the marks that were set beforehand.", "check_of_the_search": "Of 139 random reactions that were searched again, with 2.5 times the effort and other random starts, 0 of 263 species and 2 of 32 saddles came out over 4 kJ/mol lower. The largest fall in a barrier was 41 kJ/mol (13%). The reaction enthalpies moved by a mean of 0.1 kJ/mol (0.04%). That leaves out 1 whose repeat hadn't ended.", "products_less_reactants": {"enthalpy_at_298_K_kJ_per_mol": {"ωB97M-V": 46.4, "PBE0-D3(BJ)": 45.0, "r²SCAN-D4": 43.8, "ωB97M(2)": 49.2, "CCSD(T)": 45.9}, "agreement": "The 5 values agree on its sign. They span 5 kJ/mol, or 12% of ωB97M-V's.", "its_parts_kJ_per_mol": {"ωB97M-V electronic energy": 49.7, "spin–orbit shift": 0.0, "PBE0-D3(BJ) zero-point energy": -3.2, "heating to 298 K": -0.1}, "PBE0-D3(BJ)_entropy_at_298_K_J_per_mol_K": 12, "ωB97M-V_Gibbs_energy_at_1_bar_kJ_per_mol": {"298 K": 43, "500 K": 40, "700 K": 37}, "D3(BJ)_dispersion's_part_of_PBE0's_value_kJ_per_mol": -0.5}, "barrier": {"path": "One step, in the reactant's spin, in which one molecule of the co-reactant binds to the centre, and passes a hydrogen to the leaving ligand's donor atom. No other mechanism was searched, and one may be faster. Any complex of the two reactants isn't calculated here. Where a Lewis acid meets a base such as NH3 or H2O, the barrier from their complex can be higher by 100 kJ/mol or more.", "search": "It's the lowest found in 16 tries with the learned potential OrbMol-v2, refined in PBE0-D3(BJ). It was followed downhill to both sides in PBE0-D3(BJ) too.", "check_against_measurements": "This kind of step is unchecked, as the check had no such case. A check on 9 measured activation energies (of β-hydride elimination from alkyls of B, Al and Ga, and of the decay of SiH4, Si2H6 and GeH4) missed its marks, as only 5 gave a saddle in PBE0. With ωB97M-V added for such saddles, 9 of the same cases give one, and ωB97M-V is off by a mean of 10 kJ/mol (6.3%), and most on Si2H6, whose saddle lies under its products. Its changes between like molecules are 83% off, and too few are clear for a verdict.", "notes": ["In enthalpy the saddle lies below the separate products, so parting those takes more than this barrier."], "from_the_separate_reactants_to_the_saddle_without_tunnelling": {"enthalpy_at_298_K_kJ_per_mol": {"ωB97M-V": 45.1, "PBE0-D3(BJ)": 26.2, "r²SCAN-D4": 22.0, "ωB97M(2)": 48.3, "CCSD(T)": 41.5}, "agreement": "The 5 values agree on its sign. They span 26 kJ/mol, or 58% of ωB97M-V's.", "its_parts_kJ_per_mol": {"ωB97M-V electronic energy": 51.6, "spin–orbit shift": 0.0, "PBE0-D3(BJ) zero-point energy": -1.9, "heating to 298 K": -4.6}, "PBE0-D3(BJ)_entropy_at_298_K_J_per_mol_K": -125, "ωB97M-V_Gibbs_energy_at_1_bar_kJ_per_mol": {"298 K": 82, "500 K": 108, "700 K": 133}, "D3(BJ)_dispersion's_part_of_PBE0's_value_kJ_per_mol": -9.8}, "saddle_in_PBE0-D3(BJ)": {"imaginary_wavenumber_cm⁻¹": 161, "breaking": [{"bond": "S–H", "length_Å": 1.886, "order": 0.32}, {"bond": "Zn–Br", "length_Å": 2.682, "order": 0.14}], "forming": [{"bond": "Br–H", "length_Å": 1.566, "order": 0.66}, {"bond": "Zn–S", "length_Å": 2.242, "order": 0.44}], "moving_hydrogen's_intrinsic_charge_e": 0.14, "centre's_intrinsic_charge_e": 1.26, "atoms_Å": "Zn 0.000 0.000 0.000; Br -1.312 -0.674 1.665; Br 2.025 -1.585 -0.758; S 0.741 1.352 -1.628; H 1.783 -0.213 -1.473; H 1.532 2.043 -0.788"}}, "rates": {"method": "Transition-state theory for this one path, with no tunnelling or recrossing, for a free precursor molecule in 100 Pa of the co-reactant. It's capped where the step or its reverse would outrun the collisions of hard spheres 5 Å across. Where the two bind by over about 90 kJ/mol, most of the precursor can be held as their complex, and reacts more slowly than this. It's the forward rate alone, in the high-pressure limit, so a small molecule at a reactor's pressure can be far slower, and a surface far faster. The rates aren't checked against measurements, and an error of 10 kJ/mol changes one 8-fold at 300 °C. The methods share their entropies, whose error can be tenfold too, and isn't in the spread.", "200 °C": {"log10_of_the_rate_per_s": {"ωB97M-V": -1.5, "PBE0-D3(BJ)": 0.5, "r²SCAN-D4": 1.0, "ωB97M(2)": -1.9, "CCSD(T)": -1.2}, "spread_across_methods_in_powers_of_ten": 2.9, "in_ωB97M-V": {"set_by": "the saddle", "ΔH_kJ_per_mol": 45, "log10_of_the_prefactor_of_exp(−ΔH/RT)_per_s": 3.5}}, "300 °C": {"log10_of_the_rate_per_s": {"ωB97M-V": -0.6, "PBE0-D3(BJ)": 1.1, "r²SCAN-D4": 1.5, "ωB97M(2)": -0.9, "CCSD(T)": -0.3}, "spread_across_methods_in_powers_of_ten": 2.4, "in_ωB97M-V": {"set_by": "the saddle", "ΔH_kJ_per_mol": 46, "log10_of_the_prefactor_of_exp(−ΔH/RT)_per_s": 3.6}}, "400 °C": {"log10_of_the_rate_per_s": {"ωB97M-V": 0.1, "PBE0-D3(BJ)": 1.5, "r²SCAN-D4": 1.9, "ωB97M(2)": -0.2, "CCSD(T)": 0.4}, "spread_across_methods_in_powers_of_ten": 2.0, "in_ωB97M-V": {"set_by": "the saddle", "ΔH_kJ_per_mol": 47, "log10_of_the_prefactor_of_exp(−ΔH/RT)_per_s": 3.7}}}, "species": [{"species": "ZnBr2", "name": "zinc dibromide", "formula": "Br2Zn", "spin": "singlet", "starts_relaxed": {"by the learned potential": 8, "by DFT, until clearly higher": 3}, "in_PBE0-D3(BJ)": {"bonds_to_the_centre": [{"ligand": "Br", "count": 2, "distances_Å": {"Zn–Br": 2.203}, "bond_order": 0.55, "relaxed_force_constant_N_per_m": 229, "ligand's_intrinsic_charge_e": -0.63}], "angles_degrees": {"Br–Zn–Br": [180]}, "centre's_charge_e": {"intrinsic": 1.27, "Bader": 0.97}, "dipole_moment_D": 0.0, "highest_filled_level_eV": -8.56, "orbital_gap_eV": 6.74, "zero_point_energy_kJ_per_mol": 4.8, "entropy_at_298_K_J_per_mol_K": 295, "strongest_harmonic_infrared_bands_[cm⁻¹,km/mol]": [[406, 55]], "atoms_Å": "Zn 0.000 0.000 0.000; Br -1.886 0.388 1.071; Br 1.885 -0.388 -1.071"}}, {"species": "H2S", "name": "hydrogen sulfide", "formula": "H2S", "smiles": "S", "spin": "singlet"}, {"species": "ZnBr(SH)", "name": "bromo(sulfanyl)zinc", "formula": "HBrSZn", "spin": "singlet", "starts_relaxed": {"by the learned potential": 24, "by DFT, until clearly higher": 3}, "in_PBE0-D3(BJ)": {"bonds_to_the_centre": [{"ligand": "Br", "count": 1, "distances_Å": {"Zn–Br": 2.211}, "bond_order": 0.51, "relaxed_force_constant_N_per_m": 222, "ligand's_intrinsic_charge_e": -0.65}, {"ligand": "SH", "count": 1, "distances_Å": {"Zn–S": 2.14}, "bond_order": 0.61, "relaxed_force_constant_N_per_m": 224, "ligand's_intrinsic_charge_e": -0.58}], "angles_degrees": {"Br–Zn–S": [179]}, "centre's_charge_e": {"intrinsic": 1.23, "Bader": 0.92}, "dipole_moment_D": 0.96, "highest_filled_level_eV": -7.71, "orbital_gap_eV": 6.26, "zero_point_energy_kJ_per_mol": 25.5, "entropy_at_298_K_J_per_mol_K": 314, "strongest_harmonic_infrared_bands_[cm⁻¹,km/mol]": [[269, 4], [452, 48], [662, 2], [2697, 3]], "atoms_Å": "Zn 0.000 0.000 0.000; Br 1.964 -0.711 -0.724; S -1.884 0.719 0.716; H -2.551 -0.330 0.204"}}, {"species": "HBr", "name": "hydrogen bromide", "formula": "HBr", "smiles": "Br", "spin": "singlet"}], "run_times": ["search over shapes, conformers and spins, with the learned potential OrbMol-v2, 4 runs (2 to 4 atoms): 10 to 17 s each on 4 vCPUs (AMD EPYC, Intel Xeon).", "PBE0-D3(BJ) relaxations and vibrations, in the DFT code, 4 runs (2 to 4 atoms): 6 to 164 s each on 4 vCPUs (AMD EPYC).", "single points in four functionals, with PBE0's charges and bond orders, in the DFT code, 5 runs (2 to 6 atoms): 10 to 85 s each on 4 vCPUs (AMD EPYC).", "CCSD(T) in a triple-zeta basis, and MP2 in a quadruple-zeta one, in the DFT code, 2 runs (3 to 4 atoms): 13 to 25 s each on 8 vCPUs (AMD EPYC).", "CCSD(T) in a triple-zeta basis, and MP2 in a quadruple-zeta one, in the DFT code, 2 runs (2 to 3 atoms): 3 to 7 s each on 4 vCPUs (AMD EPYC).", "search for the saddle point, with the learned potential OrbMol-v2 (6 atoms): 58 s on 4 vCPUs (AMD EPYC).", "PBE0-D3(BJ) saddle search and vibrations, in the DFT code (6 atoms): 537 s on 4 vCPUs (AMD EPYC).", "CCSD(T) in a triple-zeta basis, and MP2 in a quadruple-zeta one, in the DFT code (6 atoms): 43 s on 16 vCPUs (AMD EPYC)."]}